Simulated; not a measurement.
{"formula": "Ag3WO3F3", "space_group": "R3", "property": "effective masses", "method": {"name": "r²SCAN without spin–orbit coupling or phonons, as the bare bands' conductivity masses, averaged over each edge's carriers at 300 K", "program": "The DFT code and BoltzTraP2 26.3.1", "known_error": "We have no test on bands as narrow as its holes', whose masses depend strongly on the functional, and whose real carriers often hop as small polarons, while in our tests the electrons' masses of 12 semiconductors were 8% off HSE06's."}, "notes": ["A carrier's mass is the harmonic mean over directions.", "The distance to the next band is the least at one k-point, among the states within 0.1 eV of the edge.", "Spin–orbit coupling on its heavy atoms can change the masses markedly.", "Values are capped at 50 mₑ. A heavier mass is only rough, and the interpolation's noise can make it far too light.", "Coordinates of k are in the reciprocal axes of the conventional cell.", "The remaining notes are on the crystal's structure and ground state.", "r²SCAN puts Cu's and Ag's filled d levels too high, so such a compound's gap is typically 0.8 to 1.5 eV too narrow, and can close."], "caution": "The crystal's structure or ground state is in some doubt; see the notes after the results.", "structure": {"cell": {"a": 5.949, "c": 13.728}, "sites": [["Ag", "3a", 0, 0, 0], ["Ag", "3a", 0, 0, 0.2253], ["Ag", "3a", 0, 0, 0.4865], ["W", "3a", 0, 0, 0.7554], ["O", "9b", 0.0261, 0.2817, 0.8123], ["F", "9b", 0.0957, 0.6925, 0.3183]], "relaxed_in": "r²SCAN", "starting_structure": "a calculated one, made by putting other elements into a structure from the Materials Project or the Crystallography Open Database and relaxing it with the learned potential PET-OMat"}, "values": {"electron_mass_mₑ": 0.65, "electron_masses_by_direction_mₑ": {"in the ab plane": 0.53, "along c": 1.2}, "electron_density_of_states_mass_mₑ": 0.69, "effective_density_of_conduction_states_at_300_K_per_cm3": 1.4e+19, "conduction_bottom_at": "Γ", "distance_to_the_next_conduction_band_eV": 1.5, "hole_mass_mₑ": 3.5, "hole_masses_by_direction_mₑ": {"in the ab plane": 2.4, "along c": "over 50"}, "hole_density_of_states_mass_mₑ": 12, "effective_density_of_valence_states_at_300_K_per_cm3": 1e+21, "valence_top_at": "near k = (0.36, 0.32, 0.31)", "distance_to_the_next_valence_band_eV": 0.2}, "ground_state": {"method": "r²SCAN", "program": "dft", "energy_above_hull_meV_per_atom": 0, "magnetic_order": "none"}, "notes_on_the_results": {"notes": ["Holes, whose edge lies at a point near k = (0.36, 0.32, 0.31): 2.37 mₑ in the ab plane and 120 along c, with a harmonic mean of 3.52. Their density-of-states mass, with all bands and valleys, is 11.9 mₑ. At the edge's own wavevector, the next band lies 0.41 eV lower. Among the states within 0.1 eV of the edge, that vertical distance falls to about 0.20 eV.", "The remaining notes are on the crystal's structure and ground state.", "The crystal's relaxation moved far from the starting structure."]}, "run_times": {"this_property": ["r²SCAN single point with band energies, 2 runs (10 atoms, 4×4×4 k-mesh): 7 s (bands at 1 k-point) and 23 s (bands at 60 k-points) on 4 vCPUs.", "r²SCAN single point with band energies, 4 runs (10 atoms, 4×4×4 k-mesh): from 11 s (bands at 206 k-points) to 13 s (bands at 320 k-points) on 16 vCPUs (AMD EPYC), summing to 47 s.", "BoltzTraP2, band interpolation and Boltzmann transport (10 atoms, 4 bands, 515 irreducible k-points): 7 s on 4 vCPUs (Intel Xeon).", "Together these used 15 vCPU-minutes."]}}